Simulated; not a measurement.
{"formula": "MgF2", "space_group": "P4_2/mnm", "property": "point defect", "of": {"defect": "F vacancy"}, "method": {"name": "DD-RSH-CAM supercell at one k-point, with the atoms held where r²SCAN left them after a search in PBEsol, and corrected for its size", "program": "VASP 6.6.1, with our DFT code for the band gap and the permittivities, and pydefect 0.10.1 for the correction", "known_error": "Seven anion vacancies' levels were 0.2 eV from measured ones on average."}, "notes": ["Charges from +1 to −1 were calculated, in a supercell of 78 atoms whose images lie 9.7 Å apart. There, at one mean-value k-point, away from Γ, VASP relaxed six defect structures with PBEsol, and then, with r²SCAN, the best at each charge that the defect held. A relaxation stops, often at its first step in the second functional, once it is predicted to gain under 4 meV more in the first or 8 meV in the second, and that gain is counted. One that runs out of steps may have up to 50 meV left. The size correction (after Kumagai and Oba) uses a static permittivity of 4.6 to 5.4 by axis.", "In our tests on seven alkali halides, DD-RSH-CAM's gap was within 0.45 eV of the measured one in five, and 0.8 and 1.3 eV too wide in the two fluorides. So this gap may be too wide, and levels may lie nearer one edge or both than is given.", "The remaining notes are on the crystal's structure and ground state.", "The gap of a halide in r²SCAN is typically 25 to 35% too narrow, by our tests."], "values": {"host_band_gap_eV": 14.24, "stable_charges": [1, 0, -1], "transition_levels": [{"charges": "+1/0", "above_valence_band_eV": 10.46, "below_conduction_band_eV": 3.78}, {"charges": "0/-1", "above_valence_band_eV": 11.71, "below_conduction_band_eV": 2.53}]}, "structure": {"cell": {"a": 4.622, "c": 3.046}, "sites": [["Mg", "2a", 0, 0, 0], ["F", "4f", 0.303, 0.303, 0]], "relaxed_in": "r²SCAN", "starting_structure": "a calculated one from the Materials Project"}, "ground_state": {"method": "r²SCAN", "program": "our DFT code", "energy_above_hull_meV_per_atom": 0, "magnetic_order": "none"}, "notes_on_the_results": {"notes": ["VASP then ran DD-RSH-CAM on three of the defect's structures and on the perfect cell, with the atoms held. Those are the states that were stable in r²SCAN or might become so, and the hybrid hasn't tested any other charge. The valence-band top is the perfect cell's highest level, moved by r²SCAN's step from its k-point to the true top, and the gap of 14.2 eV is DD-RSH-CAM's by our DFT code. DD-RSH-CAM's share of exact exchange falls from 100% at short range to 51% at long range, which is the inverse of the crystal's electronic permittivity, and is half way between at 0.3 Å.", "As the Fermi level rises through the gap, the defect's charge goes from +1 to 0, then −1. (+1/0) lies 10.46 eV above the valence-band top and 3.78 eV below the conduction-band bottom. (0/−1) lies 11.71 eV above the valence-band top and 2.53 eV below the conduction-band bottom.", "Counting from the valence-band top, the study from r²SCAN's energies, in HSE06's gap of 9.5 eV, has (+1/0) at 6.97 eV; (0/−1) at 8.30 eV. That puts (+1/0) 2.50 eV and (0/−1) 1.18 eV below HSE06's conduction-band bottom.", "At a charge of +1, its 3 nearest Mg (at first 1.99 Å away) move about 0.25 Å outwards. At a charge of 0, with one unpaired electron and 61% of the atoms' spin on three Mg and one F, its 3 nearest Mg (at first 1.99 Å away) move by under 0.05 Å on average. At a charge of −1, its 3 nearest Mg (at first 1.99 Å away) move about 0.2 Å inwards.", "The remaining notes are on the crystal's structure and ground state.", "The crystal's relaxation began in space group Pnnm with 6 atoms in the primitive cell, and ended within 0.03 Å of the higher symmetry of space group P4_2/mnm."]}, "run_times": {"this_property": ["Our DFT code, r²SCAN DFPT permittivity and Born charges with their ground state (6 atoms, 128 k-points, further k-points of its own for the field's response): 8 s on 4 vCPUs (AMD EPYC).", "Our DFT code, RPA@r²SCAN dielectric matrix at one q-point with its ground state (6 atoms, 8 k-points, 584 empty bands, 150 eV screening cutoff): 6 s on 4 vCPUs (AMD EPYC).", "Our DFT code, DD-RSH-CAM single point (6 atoms, 108 k-points): 8 s on 16 vCPUs (AMD EPYC).", "Our DFT code, DD-RSH-CAM's screened stand-in single point with band energies (6 atoms, 108 k-points, bands at 2 k-points): 13 s on 16 vCPUs (AMD EPYC).", "Our DFT code, r²SCAN single point (6 atoms, 128 k-points): 4 s on 4 vCPUs (AMD EPYC).", "Our DFT code, HSE06 single point with band energies (6 atoms, 108 k-points, bands at 2 k-points): 10 s on 16 vCPUs (AMD EPYC).", "Our DFT code, r²SCAN single point with band energies (6 atoms, 490 k-points, bands at 4 k-points): 8 s on 4 vCPUs (AMD EPYC).", "Our DFT code, r²SCAN DFPT Γ-point phonons, permittivity and Born charges with their ground state (6 atoms, 128 k-points, further k-points of its own for the field's response): 13 s on 4 vCPUs (AMD EPYC).", "pydefect, finite-size charge corrections, 7 runs: 1 to 3 s each on 4 vCPUs (AMD EPYC), summing to 15 s.", "Its runs, timed or not, include those on the perfect crystal, and the semilocal search for the defect's structures."]}}